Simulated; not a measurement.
{"formula": "Y2CoNi3As4", "space_group": "P-4m2", "property": "magnetic ground state among collinear orders", "method": {"name": "r²SCAN", "program": "dft", "known_error": "On metals of V to Ni other than oxides and halides in our tests, it told rightly whether a magnet has a net moment or is an antiferromagnet in 82 of 96, made strong magnets' net moments 14% too large on average, and gave moments to 13 of 22 that have no magnetic order. Its competing phases and elements may have used any of our builds. Put on one zero, their energies agreed within 0.13 meV per atom in nine of ten, but about one magnetic run in fifty ended in another state."}, "notes": ["The moments are spins alone, and a site's is that within a sphere whose radius is about 0.4 of its atom's shortest bond.", "A label such as Ni1 counts that element's sites, in the structure's order.", "The polarisation is averaged over about 0.1 eV.", "Moments that are too large can reverse the polarisation's sign, as they do in iron.", "r²SCAN puts the magnetic metals Cr, Fe and Co too low in energy beside many of their compounds, so one that has been made can seem unstable, most of all where that element is among its competing phases.", "In our tests r²SCAN made most magnetic metals' net moments too large, a few by over half. A weak moment can be several times too large, and even a large one may not be real."], "caution": "Some of these results are doubtful; see the notes after them.", "values": {"magnetic_order": "ferromagnetic", "kind_of_order_is_decided_in_this_method": false, "net_moment_μB_per_formula_unit": 1.54, "magnetisation_T": 0.11, "site_moments_μB": {"Co": 1.39, "Ni1": 0.34}, "spin_polarisation_at_fermi_level_percent": 35, "list_of_orders": [{"order": "parallel spins", "energy_meV_per_magnetic_atom": 0}, {"order": "spins opposed in none of the Co–Co pairs at 4.10 Å and all at 9.45 Å", "energy_meV_per_magnetic_atom": 1.3}, {"order": "spins opposed in 1/4 of the Co–Co pairs at 4.10 Å and none at 9.45 Å", "energy_meV_per_magnetic_atom": 46}, {"order": "spins opposed in half of the Co–Co pairs at 4.10 Å and none at 9.45 Å", "energy_meV_per_magnetic_atom": 75}, {"order": "spins opposed in all of the Co–Co pairs at 4.10 Å and none at 9.45 Å", "energy_meV_per_magnetic_atom": 77}]}, "structure": {"cell": {"a": 4.102, "c": 9.451}, "sites": [["Y", "2g", 0, 0.5, 0.2476], ["Co", "1a", 0, 0, 0], ["Ni", "1b", 0.5, 0.5, 0], ["Ni", "2g", 0, 0.5, 0.6209], ["As", "1c", 0.5, 0.5, 0.5], ["As", "1d", 0, 0, 0.5], ["As", "2g", 0, 0.5, 0.8664]], "relaxed_in": "r²SCAN", "starting_structure": "a calculated one from the Alexandria database"}, "ground_state": {"method": "r²SCAN", "program": "dft", "energy_above_hull_meV_per_atom": 65}, "notes_on_the_results": {"notes": ["By their coarse meshes of k-points, the list's energies can be several meV off.", "The magnetic order is undecided, since the lowest states are too close to rank with confidence. One of them has opposed spins and no net moment, and the values are for another.", "This is the lowest state found from nine collinear starts. The list's distances and energies, per Co, are from rougher runs with fewer k-points, on the structure relaxed from parallel spins. With the full k-points, and relaxed only where that promised a gain, the best other state lies 2.8 meV per Co higher. The list leaves out further states, from +77 up."]}}